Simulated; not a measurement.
{"formula": "La6AsP2S3", "space_group": "C2/m", "property": "optical response and colour of a metal", "method": {"name": "r²SCAN+rVV10", "program": "dft", "known_error": "In our tests on 21 metals, its reflectance near 633 nm missed the measured one by 4 percentage points in the median, but by 19 to 28 in copper, TiN and AuAl₂, and in an earlier test by 38 in VN."}, "notes": ["The spectrum is that of independent particles, without local fields or spin–orbit coupling. The free electrons' damping isn't calculated, but taken as 0.1 eV. The transitions between bands are smeared by 0.1 eV, and their lifetimes, which would smooth peaks and dips, are left out.", "A reflectance is a flat surface's at normal incidence, and the colour is that of its mirror reflection in daylight. They and ε are means over polarisations. The film is free-standing and has that mean ε, and the sunlight is AM1.5G. The sphere is far smaller than the wavelength, and a value for a range is a mean over photon energy.", "r²SCAN+rVV10 misplaces the f levels of La, so the transitions from or to them are unreliable.", "The lowest plasmon is taken as the first energy at which ε₁ rises through zero with an ε₂ under 2, or under 5 if that zero is sharp. The strongest peak of energy loss can lie far higher."], "structure": {"cell": {"a": 18.416, "b": 4.235, "c": 8.451, "beta": 102.91}, "sites": [["La", "4i", 0.1678, 0, 0.0881], ["La", "4i", 0.1681, 0, 0.5806], ["La", "4i", 0.4984, 0, 0.7469], ["As", "2a", 0, 0, 0], ["P", "4i", 0.3331, 0, 0.6664], ["S", "2c", 0, 0, 0.5], ["S", "4i", 0.334, 0, 0.1667]], "relaxed_in": "r²SCAN+rVV10", "starting_structure": "a calculated one from the Alexandria database"}, "values": {"unscreened_plasma_energy_of_free_electrons_eV": 4.09, "least_unscreened_plasma_energy_over_polarisations_eV": 3.96, "polarisation_of_plasmon_and_onset": "none, as they are those of the mean ε", "lowest_plasmon_eV": 1.55, "interband_onset_eV": null, "width_of_clear_window_above_plasmon_eV": 0.5, "reflectance_percent": {"450 nm": 28, "550 nm": 23, "633 nm": 14, "650 nm": 12}, "permittivity_at_633_nm": {"ε1": 4.6, "ε2": 0.85}, "interband_ε2": {"0.5 eV": 3.5, "0.75 eV": 1.1, "1 eV": 0.44, "1.25 eV": 0.25, "1.5 eV": 0.22, "2 eV": 0.78, "3 eV": 5.4, "5 eV": 6.9}, "colour_CIELAB": {"L*": 54, "a*": -10, "b*": -10, "C*": 14}, "sunlight_absorbed_by_an_opaque_piece_percent": 56, "daylight_through_a_10_nm_film_percent": 71, "width_of_hyperbolic_range_eV": 0.0, "absorption_of_a_small_sphere_in_water_um2_per_um3": {"400 to 700 nm": 9.0, "700 to 1350 nm": 25}, "mean_interband_ε2_from_800_to_2500_nm": 0.8}, "ground_state": {"method": "r²SCAN+rVV10", "program": "dft", "energy_above_hull_meV_per_atom": 2, "magnetic_order": "none"}, "notes_on_the_results": {"notes": ["The free electrons' plasma energy is 4.09 eV (4.3 at 28° from a, 4.0 along b and 4.0 at 41° from c). With the transitions between bands, the lowest plasmon lies at 1.55 eV, where the mean ε₁ rises through zero and ε₂, with the free electrons' part, is 0.67.", "Up to 8 eV, the mean ε₂ of the transitions between bands has local peaks of 6.1 at 2.8 eV, 8.1 at 4.7 eV and 8.3 at 7.2 eV. It is already over 1 at 0.3 eV, the lowest energy that is looked at, so no onset is given. But it falls under 1 higher up. Counting only energies below 5 eV, it stays there longest from 0.77 eV, and that stretch ends at 2.05 eV. It stays under 1 from the plasmon up to 2.05 eV, which is a clear window of 0.50 eV.", "Between 0.5 and 5 eV, a small sphere of it in water absorbs with its most prominent peak at 1.33 eV, where its cross-section for each volume is 151 μm² per μm³ and ε is −3.5 + 0.92i. The sphere's plasmon needs ε₁ near −3.5 and a small ε₂.", "From 7.10 eV to 7.32 eV, ε₁ is negative for one polarisation and positive for another. But to count as hyperbolic it has to be larger in size than ε₂ in both, and no such range is 0.05 eV wide. Within that stretch it comes nearest at 7.23 eV, where ε is −1.2 + 8.3i at 49° from a and 1.1 + 8.4i at 36° from c."]}, "run_times": {"this_property": ["r²SCAN+rVV10 single point with independent-particle optics (12 atoms, 200 k-points, 160 empty bands, k·p interpolation between the k-points): 85 min on 16 vCPUs (AMD EPYC)."]}}